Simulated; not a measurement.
{"formula": "Fr3WF7", "space_group": "P4/mbm", "property": "Bader charges", "method": {"name": "r²SCAN+U (U = 3 eV on W), with Bader's analysis of the density", "program": "our DFT code", "known_error": "In our tests on over 100 crystals, our DFT code's and VASP's mean charges of an element differed by 0.01 e in the median, and by about 0.3 e at most, in perchlorates, where our DFT code's match a calculation with all the electrons."}, "notes": ["Sites are numbered by element in the order of the structure's list, and are given only where an element's atoms differ by 0.05 e or more.", "A Bader charge is not an oxidation state: in a salt it's usually smaller, and in an alloy it also counts how the atoms share the space.", "Our own script averages the atoms' charges, and gives any maximum of the density on a bond between two like atoms of a non-metal or metalloid to those atoms.", "The values leave out spin–orbit coupling.", "The remaining notes are on the crystal's structure and ground state.", "Nearly all the compounds of Fr from which the hull is built are copies of like elements' compounds, so a missing competing phase is likelier than usual.", "The gap in r²SCAN+U may be too narrow, but a U on Mo or W can also open a gap in a crystal that is really a metal.", "The magnetic orders were compared without spin–orbit coupling, which is strong on W, and can change which is lowest.", "r²SCAN+U can choose the wrong magnetic order, or give one to a crystal that really has none."], "caution": "The crystal's structure or ground state is in some doubt; see the notes after the results.", "structure": {"cell": {"a": 8.571, "c": 6.691}, "sites": [["Fr", "2a", 0, 0, 0], ["Fr", "4h", 0.1922, 0.6922, 0.5], ["W", "2d", 0, 0.5, 0], ["F", "2b", 0, 0, 0.5], ["F", "4g", 0.1616, 0.6616, 0], ["F", "8k", 0.3912, 0.8912, 0.2226]], "relaxed_in": "r²SCAN+U (U = 3 eV on W)", "starting_structure": "a guess, made by putting other elements into another crystal's structure, with its cell estimated from like compounds, by learned potentials and a fit to DFT's volumes"}, "values": {"mean_charges_e": {"Fr": 0.94, "W": 2.72, "F": -0.79}, "charges_of_unlike_sites_e": {"F1": -0.9, "F2": -0.76, "F3": -0.78}, "mean_basin_volumes_Å3": {"Fr": 39.7, "W": 11.3, "F": 16.5}}, "ground_state": {"method": "r²SCAN+U", "program": "our DFT code", "energy_above_hull_meV_per_atom": 0, "magnetic_order": "ferromagnetic", "kind_of_order_is_decided_in_this_method": false}, "notes_on_the_results": {"notes": ["The remaining notes are on the crystal's structure and ground state.", "The magnetic order is undecided, since the lowest states are too close to rank with confidence."]}, "run_times": {"this_property": ["Our DFT code, r²SCAN+U single point with Bader charges (22 atoms, 72 k-points, spin-polarised): 51 s on 16 vCPUs (Intel Xeon)."]}}